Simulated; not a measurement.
{"formula": "Ta2RuPtSn2", "space_group": "I-42d", "property": "effective masses", "method": {"name": "r²SCAN without spin–orbit coupling or phonons, as the bare bands' conductivity masses, averaged over each edge's carriers at 300 K", "program": "The DFT code and BoltzTraP2 26.3.1", "known_error": "We have no test on the edges of a gap that may lie between d levels, whose masses depend strongly on the functional."}, "notes": ["A carrier's mass is the harmonic mean over directions.", "The distance to the next band is the least at one k-point, among the states within 0.1 eV of the edge.", "Spin–orbit coupling on its heavy atoms can change the masses markedly.", "Spin–orbit coupling splits a degenerate valence top, and can make the holes' density-of-states mass lighter.", "Coordinates of k are in the reciprocal axes of the conventional cell.", "The remaining notes are on the crystal's structure and ground state.", "In an intermetallic compound, boride, carbide or silicide of a transition metal, the gap in r²SCAN can be too wide as well as too narrow."], "values": {"electron_mass_mₑ": 0.33, "electron_masses_by_direction_mₑ": {"in the ab plane": 0.34, "along c": 0.32}, "electron_density_of_states_mass_mₑ": 0.75, "effective_density_of_conduction_states_at_300_K_per_cm3": 1.6e+19, "conduction_bottom_at": "zone-boundary point k = (0, 0, 1)", "distance_to_the_next_conduction_band_eV": 0.0, "hole_mass_mₑ": 1.2, "hole_masses_by_direction_mₑ": {"in the ab plane": 0.95, "along c": 3.1}, "hole_density_of_states_mass_mₑ": 4.1, "effective_density_of_valence_states_at_300_K_per_cm3": 2.1e+20, "valence_top_at": "zone-boundary point k = (0.5, 0.5, 0)", "distance_to_the_next_valence_band_eV": 0.0}, "structure": {"cell": {"a": 6.205, "c": 12.374}, "sites": [["Ta", "8d", 0.2424, 0.25, 0.125], ["Ru", "4a", 0, 0, 0], ["Pt", "4b", 0, 0, 0.5], ["Sn", "8d", 0.7547, 0.25, 0.125]], "relaxed_in": "r²SCAN", "starting_structure": "a calculated one from the Open Quantum Materials Database"}, "ground_state": {"method": "r²SCAN", "program": "dft", "energy_above_hull_meV_per_atom": 0, "magnetic_order": "none"}, "notes_on_the_results": {"notes": ["Two bands meet at the conduction bottom.", "Two bands meet at the valence top."]}, "run_times": {"this_property": ["r²SCAN single point with band energies, 2 runs (12 atoms, 36 k-points): 12 s (bands at 1 k-point) and 20 s (bands at 30 k-points) on 4 vCPUs (AMD EPYC).", "r²SCAN single point with band energies, 5 runs (12 atoms, 36 k-points): from 25 s (bands at 185 k-points) to 30 s (bands at 238 k-points) on 16 vCPUs (AMD EPYC), summing to 2.3 min.", "BoltzTraP2, band interpolation and Boltzmann transport (12 atoms, 9 bands, 662 irreducible k-points): 21 s on 4 vCPUs (AMD EPYC).", "Together these used 40 vCPU-minutes."]}}